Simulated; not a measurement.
{"formula": "Ba2Cu2IrO6", "space_group": "C2/m", "property": "altermagnetism and spin splitting", "method": {"name": "r²SCAN+U (U = 3 eV on Cu)", "program": "dft", "known_error": "Its classing of a given order agreed with a second analysis for all 137 antiferromagnets in our tests, so it is as sure as the calculated order and structure."}, "notes": ["These values belong to the calculated collinear order, which may well not be the real one, and another order would have others.", "The values leave out spin–orbit coupling.", "The remaining notes are on the crystal's structure and ground state.", "The ground state's two gaps alone don't show whether spin–orbit coupling has inverted the bands.", "The magnetic orders were compared without spin–orbit coupling, which is strong on Ir, and can change which is lowest.", "r²SCAN+U can choose the wrong magnetic order, or give one to a crystal that really has none."], "caution": "The crystal's structure or ground state is in some doubt; see the notes after the results.", "values": {"is_altermagnet": false, "largest_spin_moment_within_a_sphere_μB": 0.94}, "structure": {"cell": {"a": 10.434, "b": 5.817, "c": 6.482, "beta": 127.2}, "sites": [["Ba", "4i", 0.2336, 0, 0.6764], ["Cu", "4i", 0.4084, 0, 0.2502], ["Ir", "2a", 0, 0, 0], ["O", "4i", 0.2336, 0, 0.2614], ["O", "8j", 0.0008, 0.2291, 0.7817]], "relaxed_in": "r²SCAN+U (U = 3 eV on Cu)", "starting_structure": "a calculated one from the Alexandria database"}, "ground_state": {"method": "r²SCAN+U", "program": "dft", "energy_above_hull_meV_per_atom": 72, "magnetic_order": "antiferromagnetic", "kind_of_order_is_decided_in_this_method": false}, "notes_on_the_results": {"notes": ["In the calculated order, spins are parallel out to 5.82 Å, and opposed in all of the Ir–Ir pairs at 5.97 Å and in all at 6.07 Å. The real crystal's pattern can be another.", "It isn't an altermagnet, since a translation takes one spin's atoms to the other's, which makes the two spins' bands the same at every k-point. None of the orders that were searched is one.", "The remaining notes are on the crystal's structure and ground state.", "The crystal's relaxation began in space group R-3m with 11 atoms in the primitive cell, and didn't keep that symmetry.", "The magnetic order is undecided, since the states that were compared may fill their orbitals differently.", "The crystal has moments on Ir, which has no U, and in our tests on such compounds so narrow a gap in r²SCAN+U was typically a seventh of HSE06's."]}}